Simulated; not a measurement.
{"formula": "Cs2NpI5Br", "space_group": "I4mm", "property": "orbital make-up of the electronic states", "method": {"name": "r²SCAN+U (U = 1 eV on Np), with Löwdin's projections of the states", "program": "dft", "known_error": "We haven't tested it with a U on an f shell, and without a U another choice of orbitals often changes a share by 10 to 60% of itself, and typically moves a centre by 0.1 eV, or by 0.3 for an early metal's d and 0.7 for a metal's p."}, "notes": ["The DFT code projects the states on free atoms' orbitals, made orthogonal by Löwdin's method, and our own script averages over energy, so counts and shares are approximate.", "A shell's centre is the mean energy of the middle 80% of its filled states, over all its element's atoms, and its marks are the means around their 10% and 90% points. Its count includes its share of the bonds, so a formally empty shell has one too.", "Energies are from the valence-band top, and states are counted down to −12 eV, or −17 for Cs 5p, Np 6d, I 5p and Br 4p. A shell may have gaps between its marks, so its centre is a mean and needn't be a level. Weight in a distant band can pull a mark far out, and the centre too.", "The U lowers the filled states of the shell that it acts on and raises the empty ones, so these figures depend on its size.", "In reality the 5f states of Np are much changed by spin–orbit coupling and by correlation, which are left out, so their figures are only a rough guide.", "The shares of the highest filled and the lowest empty state are means over any states that are degenerate with them. Those within 0.3 eV can differ, since a flatter band nearby can outweigh that state.", "The rest of the states lies in shells that aren't named, such as most elements' outer s, or in no orbital, as between the atoms. Most metals' empty p shells aren't projected on, so their neighbours' counts and shares take in part of that weight.", "The empty d shell of Cs isn't projected on, so the other atoms' shares take in part of that weight.", "The d shell of Np is wide enough to take in part of the neighbours' states, so its weight in the filled states can be too high.", "These states are calculated without spin–orbit coupling, which would split Br 4p, Cs 5p and I 5p.", "The remaining notes are on the crystal's structure and ground state.", "The ground state's moments on neptunium are the spins alone, without the orbital moments that spin–orbit coupling brings. The real moments on neptunium, and their order, may be quite different, or they may vanish.", "With spin–orbit coupling a gap in r²SCAN+U is usually too narrow, so it needn't be nearer the real one than the gap without.", "r²SCAN+U can choose the wrong magnetic order, or give one to a crystal that really has none."], "caution": "The crystal's structure or ground state is in some doubt; see the notes after the results.", "structure": {"cell": {"a": 8.498, "c": 11.74}, "sites": [["Cs", "4b", 0, 0.5, 0], ["Np", "2a", 0, 0, 0.2466], ["I", "2a", 0, 0, 0.5019], ["I", "8c", 0.2503, 0.2503, 0.2507], ["Br", "2a", 0, 0, 0.0124]], "relaxed_in": "r²SCAN+U (U = 1 eV on Np)", "starting_structure": "a calculated one from the Alexandria database"}, "values": {"filled_shells": {"Cs 5p": {"electrons_per_atom": 6.0, "centre_eV": -7.48, "lower_mark_eV": -7.5, "upper_mark_eV": -7.4}, "Np 6d": {"electrons_per_atom": 2.3, "centre_eV": null, "lower_mark_eV": null, "upper_mark_eV": -1.3}, "Np 5f": {"electrons_per_atom": 3.9, "centre_eV": -1.29, "lower_mark_eV": -1.8, "upper_mark_eV": -0.5}, "I 5p": {"electrons_per_atom": 5.4, "centre_eV": -1.17, "lower_mark_eV": -2.2, "upper_mark_eV": -0.3}, "Br 4p": {"electrons_per_atom": 5.4, "centre_eV": -1.86, "lower_mark_eV": -2.6, "upper_mark_eV": -0.8}}, "shares_within_0.3_eV_of_the_valence_band_top_percent": {"I 5p": 93, "Np 5f": 4, "Br 4p": 3, "the rest": 1}, "shares_within_0.3_eV_of_the_conduction_band_bottom_percent": {"Np 5f": 81, "I 5p": 15, "Br 4p": 3, "the rest": 1}, "shares_of_the_highest_filled_state_percent": {"I 5p": 100}, "shares_of_the_lowest_empty_state_percent": {"Np 5f": 85, "I 5p": 11, "Br 4p": 2, "the rest": 2}}, "ground_state": {"method": "r²SCAN+U", "program": "dft", "energy_above_hull_meV_per_atom": 3, "magnetic_order": "antiferromagnetic"}, "notes_on_the_results": {"notes": ["Part of Np 6d lies far down, among the s bands, which pull its lower mark down to −11.6 eV, and can pull its centre too, which comes out at −3.08 eV, so neither is given as a value.", "The highest energy at which Cs 5p holds most of the states is −7.44 eV, and the next band begins 4.30 eV above that.", "The remaining notes are on the crystal's structure and ground state.", "The spins lie 8.4 Å or more apart and hardly couple, so they would be paramagnetic at all but the lowest temperatures.", "The electrons with a U may settle in several states, and this is the lowest that a search found in this cell."]}, "run_times": {"this_property": ["r²SCAN+U single point with density of states (18 atoms, 3×3×3 k-mesh, 245-point k-mesh for the density of states, spin-polarised): 1.7 min on 16 vCPUs (AMD EPYC)."]}}